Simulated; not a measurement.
{"formula": "C6H8O6", "space_group": "P2_1", "property": "Bader charges", "method": {"name": "r²SCAN+rVV10, with Bader's analysis of the density", "program": "our DFT code", "known_error": "In our tests on over 100 crystals, our DFT code's and VASP's mean charges of an element differed by 0.01 e in the median, and by about 0.3 e at most, in perchlorates, where our DFT code's match a calculation with all the electrons."}, "notes": ["Sites are numbered by element in the order of the structure's list, and are given only where an element's atoms differ by 0.05 e or more.", "A Bader charge is not an oxidation state: in a salt it's usually smaller, and in an alloy it also counts how the atoms share the space.", "Our own script averages the atoms' charges, and gives any maximum of the density on a bond between two like atoms of a non-metal or metalloid to those atoms.", "The remaining notes are on the crystal's structure and ground state.", "In a crystal of molecules, the gap in r²SCAN+rVV10 was typically 35 to 45% narrower than by G₀W₀ in our tests."], "structure": {"cell": {"a": 6.442, "b": 7.304, "c": 6.661, "beta": 93.46}, "sites": [["C", "2a", 0.0859, 0, 0.2866], ["C", "2a", 0.1731, 0.9435, 0.4955], ["C", "2a", 0.2675, 0.5829, 0.2202], ["C", "2a", 0.3502, 0.816, 0.444], ["C", "2a", 0.3943, 0.7155, 0.1012], ["C", "2a", 0.4143, 0.8844, 0.2384], ["H", "2a", 0.0046, 0.1306, 0.2783], ["H", "2a", 0.0554, 0.8738, 0.5789], ["H", "2a", 0.1097, 0.3941, 0.9194], ["H", "2a", 0.1582, 0.1749, 0.6485], ["H", "2a", 0.2195, 0.8582, 0.9188], ["H", "2a", 0.4327, 0.4478, 0.7572], ["H", "2a", 0.4741, 0.8085, 0.5616], ["H", "2a", 0.4536, 0.1519, 0.9125], ["O", "2a", 0.042, 0.3564, 0.789], ["O", "2a", 0.1777, 0.4455, 0.1599], ["O", "2a", 0.2643, 0.0203, 0.1729], ["O", "2a", 0.2642, 0.0913, 0.6035], ["O", "2a", 0.2673, 0.632, 0.4128], ["O", "2a", 0.3065, 0.7504, 0.9074]], "relaxed_in": "r²SCAN+rVV10", "starting_structure": "a measured one from the Crystallography Open Database"}, "values": {"mean_charges_e": {"C": 0.78, "H": 0.29, "O": -1.17}, "charges_of_unlike_sites_e": {"C1": 1.0, "C2": 0.57, "C3": 1.65, "C4": 0.42, "C5": 0.56, "C6": 0.47, "H1": 0.09, "H2": 0.06, "H3": 0.64, "H4": 0.63, "H5": 0.6, "H6": 0.1, "H7": 0.12, "H8": 0.12, "O1": -1.21, "O2": -1.25, "O3": -1.1, "O4": -1.19, "O5": -1.13, "O6": -1.15}, "mean_basin_volumes_Å3": {"C": 5.9, "H": 4.0, "O": 14.8}}, "ground_state": {"method": "r²SCAN+rVV10", "program": "our DFT code", "energy_above_hull_meV_per_atom": 219, "magnetic_order": "none"}, "run_times": {"this_property": ["Our DFT code, r²SCAN+rVV10 single point with Bader charges (40 atoms, 126 k-points): 22 s on 16 vCPUs (AMD EPYC)."]}}